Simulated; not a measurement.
{"series": "Guests put into the same voids of amorphous Ru₇₂B₂₈, in which only the guest changes", "guest": "Ir", "host": "amorphous Ru₇₂B₂₈", "what": "One extra Ir atom, put in turn into each cell's roomiest void and the roomiest that lies 4.5 Å or more from that, and the lowest way that was found out of the place in which it comes to rest. That can be the site of a host atom, which it has pushed away. These are single hops, often uphill or with neighbours moving too, and not a path across the film.", "method": "Plane-wave PAW DFT in our DFT code, in neutral cells at the host's own lattice, with a Gaussian smearing of 0.1 eV and no vibrational terms. r²SCAN relaxed the atoms to about 0.025 eV/Å, and ran climbing-image elastic bands to 0.06, at the one k-point (¼, ¼, ¼) and without the program's default test that a top has only one unstable direction. Its energies are single points with a search for lower electronic states, on a shifted 2×2×2 mesh, with a smooth cutoff centred on 570 eV, and are extrapolated to no smearing. PBEsol and RPBE have the same structures, scaled to the host's volume in that functional, with no relaxation or search of their own, so a very low barrier can come out negative. They start from r²SCAN's state, or for a foreign guest from V to Ni afresh, with a moment on it.", "search": "The learned potential PET-MAD-S 1.6 let the guest fall, up to six times, to any lower state that it found within 2 Å or behind a barrier under 0.3 eV. It then pulled it in up to 16 directions until it rested in a well 2 Å or more away, and relaxed up to six of those paths. r²SCAN ran up to four of the lowest. From r²SCAN's start, another learned potential then made bands to up to 32 points around the guest, and r²SCAN ran up to three of the lowest. Where r²SCAN met a lower start, both searches proposed again from there, for up to six rounds in all. r²SCAN's lowest band from the last start that moves the guest 1.8 Å or more is given, with any that ends in a well preferred.", "definitions": "The solution energy is the cell's with the guest, less the host's and that of an atom of the guest's element. Where the host relaxed to a lower state once the guest was taken out, that state is the reference (host_settled_by_eV). The barrier is the path's top over its start, and the top over the element is the sum of those two. Any settling of the glass along the path counts in its top and end. An element's reference is its crystal, relaxed in each functional: face-centred cubic Ir. A rate is (kT/h) exp(−barrier/kT), with that prefactor assumed, for a guest that is already at the start. It ignores the hop back, and so is no rate of diffusion. Neighbours lie within 0.45 Å of the sum of the two covalent radii. Charges and volumes are Bader's, and are null where the program warned of unstable basins at or beside the guest, and for Be, whose charges proved erratic. Moments are Hirshfeld's, and in a host that is otherwise no magnet a small one on the cell alone may be an artefact. atoms_near lists those within 3.6 Å of the guest, by their x, y and z from it in Å. band is at the one k-point, and gives each image's distance of the guest from its start in Å, and its energy in eV. Of the other bands, an unfinished one was usually stopped as too high, so its top is no saddle, and one to no well ends under 0.05 eV below its top. band's_warnings are the program's own codes. estimated_change_at_a_relaxed_volume_eV comes from the pressures and the bulk modulus, and isn't included in any value.", "lab_check": "This missed its check. In 16 scored cases in Pd–Cu–Si and Fe–Ni–B glasses, the main method's mean barrier was on average 58% from the measured activation energy of diffusion (as tabulated by Faupel et al., Rev. Mod. Phys., 2003), and too low in all, where our mark was 25%. So these single hops' barriers and rates shouldn't be taken for those of long-range diffusion. Changes between guests in one glass were off by a mean of 0.84 eV, or 95% of their measured size, and 29 of the 45 over 0.3 eV had the right sign. No solution energy was checked.", "known_errors": "Sites differ, so in nitrides and carbides a case's mean solution energy has a standard error of about 0.24 eV (34% of its typical size), and its mean barrier one of 0.23 eV (18%). In other hosts those are 0.16 eV (26%) and 0.18 eV (16%). A missed path leaves a barrier too high, and a missed site leaves a solution energy too high and usually its barrier too low. A settling of the glass that no run exposed counts as binding, and leaves a solution energy too low. The later rounds of the search lowered the first round's top by over 0.1 eV in 161 of 791 voids. In 5% of hops the motion across the top is chiefly the host's, so the barrier of the guest's own step may differ. In 15 cases, a search twice as hard from another seed moved 90 solution energies by a mean of 0.24 eV (31% of their mean size): 22 down and 14 up by over 0.1 eV, and at worst by 2.0. It moved 88 barriers by a mean of 0.29 eV (22% of their mean size): 22 down and 24 up by over 0.1 eV, and at worst by 2.5. It moved those 15 cases' mean barriers by a mean of 0.16 eV (12% of their mean size). Going from the one k-point to the mesh moved 1309 barriers of voids and vacancies by a mean of 0.05 eV (5% of their mean size), and a 3×3×3 mesh then moved 16 voids' barriers by a mean of 0.02 eV (1% of their mean size). VASP's r²SCAN, on the same structures, differed from 23 barriers by a mean of 0.005 eV (0.5% of their mean size). The test of a top's order left 13 voids' barriers unchanged, 12 of them in metallic glasses. Three more, in trial cells of nitrides, gave no comparison, as the repeat found a lower start. No larger cell was tried.", "the_host": {"cells": "3 periodic cells with no surface, chosen from four or five for a low energy and no strong Bragg peak, though so small a cell can be partly ordered or demixed. Learned potentials quenched them from the melt (NEP89, under 1 GPa, at about 10, 40 and 600 K/ps). The learned PET-MAD-S 1.6 annealed each briefly and kept whichever of 270 or more local disturbances, swaps of unlike atoms among them, lowered it, and r²SCAN relaxed it to about zero stress. Such a glass can still settle further, and a deposited film can be more porous, less pure or crystalline.", "atoms_in_a_cell": {"B": 30, "Ru": 78}, "in_r²SCAN_without_spin": {"density_g_cm3": 10.73, "one_cell's_rough_bulk_modulus_GPa": 310, "states_at_the_Fermi_level_per_eV_and_atom": 0.76, "mean_Bader_charges_e": {"B": -0.12, "Ru": 0.05}}}, "over_the_voids": {"solution_energy_eV": {"count": 6, "mean": {"r²SCAN": 0.88, "PBEsol": 0.93, "RPBE": 0.85}, "r²SCAN's_range": [0.53, 1.28], "r²SCAN's_standard_error": 0.12, "methods'_agreement_beyond_0.05_eV": {"on_each_member's_sign": {"agree": 6, "disagree": 0}, "on_each_pair's_order": {"agree": 13, "disagree": 1, "too_close_to_tell": 1}}}, "barrier_eV": {"count": 6, "mean": {"r²SCAN": 1.91, "PBEsol": 2.02, "RPBE": 1.8}, "r²SCAN's_range": [1.51, 2.43], "r²SCAN's_standard_error": 0.14, "methods'_agreement_beyond_0.05_eV": {"on_each_member's_sign": {"agree": 6, "disagree": 0}, "on_each_pair's_order": {"agree": 11, "disagree": 3, "too_close_to_tell": 1}}}, "top_over_the_element_eV": {"count": 6, "mean": {"r²SCAN": 2.79, "PBEsol": 2.95, "RPBE": 2.65}, "r²SCAN's_range": [2.09, 3.12], "r²SCAN's_standard_error": 0.16, "methods'_agreement_beyond_0.05_eV": {"on_each_member's_sign": {"agree": 6, "disagree": 0}, "on_each_pair's_order": {"agree": 11, "disagree": 1, "too_close_to_tell": 3}}}}, "voids": [{"cell": 1, "solution_energy_eV": {"r²SCAN": 1.03, "PBEsol": 1.21, "RPBE": 1.05}, "barrier_eV": {"r²SCAN": 1.8, "PBEsol": 1.78, "RPBE": 1.68}, "top_over_the_element_eV": {"r²SCAN": 2.83, "PBEsol": 3.0, "RPBE": 2.72}, "end_over_start_eV": {"r²SCAN": 0.11, "PBEsol": -0.2, "RPBE": 0.05}, "log10_of_the_hop's_rate_per_s": {"100 °C": {"r²SCAN": -11.5, "PBEsol": -11.2, "RPBE": -9.8, "spread": 1.7}, "400 °C": {"r²SCAN": -0.4, "PBEsol": -0.2, "RPBE": 0.6, "spread": 1.0}}, "in_r²SCAN": {"start's_distance_from_the_void_Å": 1.1, "at_the_start": {"neighbours": {"B": {"count": 1, "shortest_Å": 2.1, "mean_Å": 2.1}, "Ru": {"count": 10, "shortest_Å": 2.6, "mean_Å": 2.74}}, "charge_e": -0.49, "volume_Å³": 16.9, "moment_μB": 0.0, "atoms_near": "B 1.71 0.85 0.87; Ru -1.50 -1.23 -1.73; Ru -1.49 -0.86 2.01; Ru -0.74 1.64 1.98; Ru 0.58 -0.19 -2.63; Ru 2.53 -1.00 0.25; Ru 0.80 2.64 -0.26; Ru -1.39 1.59 -1.82; Ru 1.03 -0.25 2.60; Ru -0.23 -2.76 0.54; Ru -2.88 0.18 -0.12; B 0.01 -2.16 2.65; Ru 1.38 -2.90 -1.42; Ru 2.95 0.32 -1.94"}, "host_atoms_displaced_over_1_Å_at_the_start": {"B": 3, "Ru": 5}, "rise_in_the_cell's_pressure_on_insertion_GPa": 4.34, "estimated_change_at_a_relaxed_volume_eV": {"solution_energy": -0.23, "barrier": -0.07}, "at_the_top": {"neighbours": {"B": {"count": 2, "shortest_Å": 2.04, "mean_Å": 2.15}, "Ru": {"count": 9, "shortest_Å": 2.53, "mean_Å": 2.74}}, "charge_e": -0.45, "volume_Å³": 16.3, "moment_μB": 0.0}, "moving_most_across_the_top": "B, 4.2 Å from the guest", "at_the_end": {"neighbours": {"B": {"count": 3, "shortest_Å": 2.1, "mean_Å": 2.25}, "Ru": {"count": 9, "shortest_Å": 2.51, "mean_Å": 2.71}}, "charge_e": -0.4, "volume_Å³": 15.3, "moment_μB": 0.0}, "jump_Å": 2.18, "neighbours_left_behind": 5, "other_atoms_that_moved_over_1_Å": ["Ru 2.5", "Ru 1.8", "B 1.7", "Ru 1.5", "B 1.4", "Ru 1.0"], "band": [[0.0, 0.0], [0.2, 0.4], [0.6, 1.32], [1.0, 1.64], [1.3, 1.76], [1.6, 1.56], [1.8, 0.97], [2.1, 0.81], [2.2, 0.75], [2.2, 0.33], [2.2, 0.08]], "other_bands'_tops_eV": ["1.76", "4.67 (unfinished)"], "moved_with_spin": false, "rise_in_the_cell's_pressure_from_start_to_top_GPa": 0.59}}, {"cell": 1, "solution_energy_eV": {"r²SCAN": 0.97, "PBEsol": 0.92, "RPBE": 0.99}, "barrier_eV": {"r²SCAN": 1.71, "PBEsol": 2.03, "RPBE": 1.58}, "top_over_the_element_eV": {"r²SCAN": 2.68, "PBEsol": 2.95, "RPBE": 2.57}, "end_over_start_eV": {"r²SCAN": 0.8, "PBEsol": 0.94, "RPBE": 0.78}, "log10_of_the_hop's_rate_per_s": {"100 °C": {"r²SCAN": -10.2, "PBEsol": -14.5, "RPBE": -8.5, "spread": 6.0}, "400 °C": {"r²SCAN": 0.3, "PBEsol": -2.0, "RPBE": 1.3, "spread": 3.3}}, "in_r²SCAN": {"start's_distance_from_the_void_Å": 0.9, "at_the_start": {"neighbours": {"B": {"count": 3, "shortest_Å": 2.14, "mean_Å": 2.31}, "Ru": {"count": 10, "shortest_Å": 2.62, "mean_Å": 2.73}}, "charge_e": -0.44, "volume_Å³": 15.3, "moment_μB": 0.0, "atoms_near": "B -1.92 -0.52 0.80; B 1.48 0.85 1.51; B 0.20 2.27 1.05; Ru 0.68 2.33 -0.99; Ru 1.01 -2.20 -1.05; Ru -0.31 -2.34 1.23; Ru -1.49 1.19 -1.90; Ru 0.71 -0.08 -2.60; Ru 2.62 0.59 -0.41; Ru -0.76 0.87 2.47; Ru -1.77 -1.74 -1.26; Ru 2.20 -1.31 1.32; Ru -1.87 2.21 0.42; Ru 0.72 -1.00 3.27; Ru -3.51 0.34 -0.52"}, "host_atoms_displaced_over_1_Å_at_the_start": {"B": 1, "Ru": 1}, "rise_in_the_cell's_pressure_on_insertion_GPa": 3.21, "estimated_change_at_a_relaxed_volume_eV": {"solution_energy": -0.13, "barrier": -0.23}, "at_the_top": {"neighbours": {"B": {"count": 2, "shortest_Å": 1.94, "mean_Å": 1.98}, "Ru": {"count": 9, "shortest_Å": 2.47, "mean_Å": 2.69}}, "charge_e": -0.83, "volume_Å³": 15.5, "moment_μB": 0.0, "atoms_near": "B 1.91 -0.05 0.34; B -1.37 -0.99 1.12; Ru -0.97 1.28 -1.87; Ru -1.06 -2.02 -1.20; Ru 0.04 0.65 2.52; Ru 1.24 2.22 -0.63; Ru 0.59 -2.32 1.33; Ru 1.48 0.02 -2.30; Ru -1.38 2.25 0.86; Ru -2.76 0.07 -0.30; B 0.76 2.46 1.39; Ru 1.76 -2.18 -0.92; B -2.25 -0.66 -2.29; Ru -2.55 0.39 2.38; B 0.51 -2.14 -2.76"}, "moving_most_across_the_top": "B, 1.9 Å from the guest", "at_the_end": {"neighbours": {"B": {"count": 2, "shortest_Å": 2.13, "mean_Å": 2.2}, "Ru": {"count": 9, "shortest_Å": 2.47, "mean_Å": 2.66}}, "charge_e": -0.46, "volume_Å³": 15.5, "moment_μB": 0.0}, "jump_Å": 2.25, "neighbours_left_behind": 7, "other_atoms_that_moved_over_1_Å": ["B 2.3"], "band": [[0.0, 0.0], [0.2, 0.41], [0.8, 1.76], [0.6, 1.09], [0.6, 1.14], [1.1, 0.94], [1.1, 0.52], [1.1, 0.68], [1.2, 1.01], [1.9, 1.55], [2.2, 0.92]], "band's_warnings": ["neb_end_point"], "other_bands'_tops_eV": ["1.99", "2.44 (unfinished)", "2.49 (unfinished)", "3.07 (unfinished)", "3.55 (unfinished)"], "moved_with_spin": false, "rise_in_the_cell's_pressure_from_start_to_top_GPa": 2.15}}, {"cell": 2, "took_the_site_of_a_host_atom": "Ru", "solution_energy_eV": {"r²SCAN": 1.28, "PBEsol": 1.34, "RPBE": 1.2}, "barrier_eV": {"r²SCAN": 1.8, "PBEsol": 1.84, "RPBE": 1.72}, "top_over_the_element_eV": {"r²SCAN": 3.08, "PBEsol": 3.19, "RPBE": 2.92}, "end_over_start_eV": {"r²SCAN": 0.8, "PBEsol": 0.7, "RPBE": 0.7}, "log10_of_the_hop's_rate_per_s": {"100 °C": {"r²SCAN": -11.5, "PBEsol": -12.0, "RPBE": -10.4, "spread": 1.6}, "400 °C": {"r²SCAN": -0.4, "PBEsol": -0.7, "RPBE": 0.2, "spread": 0.9}}, "in_r²SCAN": {"start's_distance_from_the_void_Å": 1.8, "at_the_start": {"neighbours": {"B": {"count": 2, "shortest_Å": 2.07, "mean_Å": 2.28}, "Ru": {"count": 10, "shortest_Å": 2.49, "mean_Å": 2.7}}, "charge_e": -0.48, "volume_Å³": 15.5, "moment_μB": 0.0, "atoms_near": "B 1.84 -0.47 -0.83; Ru -1.60 -1.38 -1.32; B -0.49 1.72 -1.73; Ru -1.30 1.00 2.01; Ru 0.29 -2.64 0.10; Ru 0.23 -0.06 -2.68; Ru -1.91 -1.49 1.22; Ru 1.55 1.58 1.58; Ru 1.75 1.70 -1.25; Ru 1.89 -1.14 1.70; Ru -2.48 1.07 -0.83; Ru -0.36 2.81 0.04; B 0.12 -2.18 2.24; B 3.36 0.70 -0.31; B -2.31 2.42 0.89; Ru 1.60 -2.22 -2.13"}, "host_atoms_displaced_over_1_Å_at_the_start": {"Ru": 3}, "rise_in_the_cell's_pressure_on_insertion_GPa": 4.17, "estimated_change_at_a_relaxed_volume_eV": {"solution_energy": -0.21, "barrier": -0.11}, "at_the_top": {"neighbours": {"B": {"count": 2, "shortest_Å": 2.1, "mean_Å": 2.19}, "Ru": {"count": 8, "shortest_Å": 2.45, "mean_Å": 2.6}}, "charge_e": -0.48, "volume_Å³": 15.5, "moment_μB": 0.0, "atoms_near": "B 1.13 -1.39 1.10; B -0.76 -1.51 1.52; Ru -2.23 -0.96 -0.35; Ru 0.99 0.50 2.28; Ru -1.17 2.20 0.52; Ru 1.09 -1.71 -1.59; Ru -0.73 0.21 -2.46; Ru 2.60 -0.21 0.11; Ru -1.74 0.25 2.12; Ru 1.48 2.32 0.27; B 2.01 0.29 -2.15; Ru -0.87 -3.23 0.20"}, "moving_most_across_the_top": "B, 2.1 Å from the guest", "at_the_end": {"neighbours": {"B": {"count": 2, "shortest_Å": 2.06, "mean_Å": 2.1}, "Ru": {"count": 10, "shortest_Å": 2.47, "mean_Å": 2.71}}, "charge_e": -0.51, "volume_Å³": 15.1, "moment_μB": 0.0}, "jump_Å": 2.82, "neighbours_left_behind": 7, "other_atoms_that_moved_over_1_Å": ["B 2.0", "Ru 1.8", "Ru 1.2", "B 1.2"], "band": [[0.0, 0.0], [0.1, 0.2], [0.5, 0.76], [0.9, 0.5], [1.0, 0.66], [1.4, 1.33], [1.9, 1.74], [2.2, 1.72], [2.7, 1.21], [2.8, 0.92], [2.8, 0.75]], "band_ended_unconverged_with_forces_eV_Å": {"at_its_top": 0.004, "largest": 0.094}, "other_bands'_tops_eV": ["1.76", "1.83", "2.05", "2.55 (unfinished)", "2.83 (unfinished)"], "moved_with_spin": false, "rise_in_the_cell's_pressure_from_start_to_top_GPa": 0.92}}, {"cell": 2, "took_the_site_of_a_host_atom": "Ru", "solution_energy_eV": {"r²SCAN": 0.9, "PBEsol": 1.06, "RPBE": 0.9}, "barrier_eV": {"r²SCAN": 2.21, "PBEsol": 2.45, "RPBE": 2.15}, "top_over_the_element_eV": {"r²SCAN": 3.12, "PBEsol": 3.52, "RPBE": 3.05}, "end_over_start_eV": {"r²SCAN": 0.83, "PBEsol": 0.77, "RPBE": 0.76}, "log10_of_the_hop's_rate_per_s": {"100 °C": {"r²SCAN": -17.0, "PBEsol": -20.3, "RPBE": -16.2, "spread": 4.1}, "400 °C": {"r²SCAN": -3.4, "PBEsol": -5.2, "RPBE": -3.0, "spread": 2.2}}, "in_r²SCAN": {"start's_distance_from_the_void_Å": 2.6, "at_the_start": {"neighbours": {"B": {"count": 2, "shortest_Å": 2.2, "mean_Å": 2.21}, "Ru": {"count": 9, "shortest_Å": 2.58, "mean_Å": 2.78}}, "charge_e": -0.34, "volume_Å³": 16.3, "moment_μB": 0.0, "atoms_near": "B -1.03 -1.91 0.33; B 0.11 1.16 -1.88; Ru -2.14 1.35 0.51; Ru 0.84 0.77 2.34; Ru 2.42 -0.46 0.85; Ru 2.10 0.25 -1.67; Ru -0.24 -2.13 -1.64; Ru -1.88 0.33 -1.99; Ru 0.25 2.77 0.76; Ru -0.31 -1.74 2.35; Ru -2.75 -1.04 1.39; B 1.77 -2.37 1.44; Ru -1.69 0.51 3.00; Ru -1.16 2.91 -1.58; Ru 2.41 -2.45 -0.87"}, "host_atoms_displaced_over_1_Å_at_the_start": {"B": 8, "Ru": 3}, "rise_in_the_cell's_pressure_on_insertion_GPa": 3.99, "estimated_change_at_a_relaxed_volume_eV": {"solution_energy": -0.19, "barrier": -0.2}, "at_the_top": {"neighbours": {"B": {"count": 3, "shortest_Å": 2.09, "mean_Å": 2.15}, "Ru": {"count": 9, "shortest_Å": 2.47, "mean_Å": 2.75}}, "charge_e": -0.45, "volume_Å³": 15.6, "moment_μB": 0.0, "atoms_near": "B 0.49 -1.70 1.12; B -1.50 1.11 -1.11; B 1.80 0.18 -1.25; Ru -0.81 1.80 1.50; Ru 1.93 1.25 1.09; Ru 1.10 -1.82 -1.60; Ru -1.53 -0.98 -1.96; Ru 0.19 1.20 -2.47; Ru -1.74 -1.35 1.82; Ru -0.82 -2.76 -0.18; Ru 0.72 -0.46 2.78; Ru 2.55 -1.38 0.74; B -2.60 -1.54 -0.19; B 1.37 -3.05 0.32; B 0.16 -0.98 -3.38"}, "moving_most_across_the_top": "the guest", "at_the_end": {"neighbours": {"B": {"count": 3, "shortest_Å": 2.09, "mean_Å": 2.16}, "Ru": {"count": 10, "shortest_Å": 2.55, "mean_Å": 2.78}}, "charge_e": -0.45, "volume_Å³": 15.0, "moment_μB": 0.0}, "jump_Å": 2.48, "neighbours_left_behind": 6, "other_atoms_that_moved_over_1_Å": ["Ru 2.4", "B 1.8", "Ru 1.7", "B 1.7", "B 1.3", "B 1.3", "Ru 1.2", "Ru 1.1", "B 1.1"], "band": [[0.0, 0.0], [0.6, 0.45], [1.1, 0.13], [1.1, 0.1], [1.2, 0.07], [1.1, 1.19], [1.7, 2.41], [2.0, 1.95], [2.3, 1.84], [2.4, 1.25], [2.5, 0.95]], "other_bands'_tops_eV": ["2.42", "3.01 (unfinished)", "3.02 (unfinished)", "3.11 (unfinished)", "3.81 (unfinished)"], "moved_with_spin": false, "rise_in_the_cell's_pressure_from_start_to_top_GPa": 1.67}}, {"cell": 3, "solution_energy_eV": {"r²SCAN": 0.58, "PBEsol": 0.45, "RPBE": 0.48}, "barrier_eV": {"r²SCAN": 1.51, "PBEsol": 1.64, "RPBE": 1.43}, "top_over_the_element_eV": {"r²SCAN": 2.09, "PBEsol": 2.09, "RPBE": 1.91}, "end_over_start_eV": {"r²SCAN": 0.71, "PBEsol": 0.72, "RPBE": 0.74}, "log10_of_the_hop's_rate_per_s": {"100 °C": {"r²SCAN": -7.5, "PBEsol": -9.3, "RPBE": -6.5, "spread": 2.8}, "400 °C": {"r²SCAN": 1.8, "PBEsol": 0.9, "RPBE": 2.4, "spread": 1.5}}, "in_r²SCAN": {"start's_distance_from_the_void_Å": 0.3, "at_the_start": {"neighbours": {"B": {"count": 3, "shortest_Å": 2.08, "mean_Å": 2.15}, "Ru": {"count": 9, "shortest_Å": 2.44, "mean_Å": 2.66}}, "charge_e": -0.54, "volume_Å³": 14.5, "moment_μB": 0.0, "atoms_near": "B -1.48 -1.45 -0.10; B -0.65 2.04 0.37; B 1.21 1.80 0.18; Ru 2.00 -0.06 1.40; Ru 0.17 1.73 -1.85; Ru -0.14 -1.70 -1.91; Ru -2.31 0.63 1.03; Ru 0.26 -2.59 0.54; Ru -0.36 -0.90 2.52; Ru -2.05 0.24 -1.79; Ru 2.09 -0.18 -1.75; Ru 0.43 1.76 2.38; B 1.69 -2.59 -1.46; Ru -2.31 2.60 -0.92"}, "host_atoms_displaced_over_1_Å_at_the_start": {}, "rise_in_the_cell's_pressure_on_insertion_GPa": 3.08, "estimated_change_at_a_relaxed_volume_eV": {"solution_energy": -0.14, "barrier": -0.1}, "at_the_top": {"neighbours": {"B": {"count": 3, "shortest_Å": 2.07, "mean_Å": 2.16}, "Ru": {"count": 8, "shortest_Å": 2.56, "mean_Å": 2.75}}, "charge_e": -0.45, "volume_Å³": 16.3, "moment_μB": 0.0, "atoms_near": "B -0.54 1.22 1.58; B 1.25 1.07 1.29; B -1.01 -1.79 1.10; Ru -0.17 -2.46 -0.68; Ru -2.04 -0.39 -1.55; Ru 2.30 -1.23 -0.58; Ru 1.77 1.01 -1.74; Ru -2.14 1.74 0.00; Ru -2.09 -0.23 2.00; Ru 1.79 -0.88 2.11; Ru 0.31 -0.99 -2.75; Ru 0.06 3.35 -1.00; B 3.48 0.69 -0.49; Ru 2.46 2.62 -0.06"}, "moving_most_across_the_top": "Ru, 2.7 Å from the guest", "at_the_end": {"neighbours": {"B": {"count": 3, "shortest_Å": 2.12, "mean_Å": 2.24}, "Ru": {"count": 10, "shortest_Å": 2.65, "mean_Å": 2.8}}, "charge_e": -0.46, "volume_Å³": 15.8, "moment_μB": 0.0}, "jump_Å": 2.28, "neighbours_left_behind": 6, "other_atoms_that_moved_over_1_Å": ["Ru 2.4", "B 1.7", "Ru 1.6"], "band": [[0.0, 0.0], [0.1, 0.14], [0.3, 0.5], [0.8, 1.06], [1.0, 1.23], [1.1, 1.24], [1.2, 1.42], [1.4, 1.25], [1.8, 1.14], [2.1, 0.83], [2.3, 0.69]], "other_bands'_tops_eV": ["1.76 (unfinished)", "2.25 (unfinished)", "2.35 (unfinished)", "2.48 (unfinished)", "2.68 (unfinished)"], "moved_with_spin": false, "rise_in_the_cell's_pressure_from_start_to_top_GPa": 1.05}}, {"cell": 3, "took_the_site_of_a_host_atom": "Ru", "barrier_eV": {"r²SCAN": 2.43, "PBEsol": 2.34, "RPBE": 2.25}, "end_over_start_eV": {"r²SCAN": 2.0, "PBEsol": 1.97, "RPBE": 1.89}, "log10_of_the_hop's_rate_per_s": {"100 °C": {"r²SCAN": -19.9, "PBEsol": -18.7, "RPBE": -17.5, "spread": 2.4}, "400 °C": {"r²SCAN": -5.0, "PBEsol": -4.4, "RPBE": -3.7, "spread": 1.3}}, "in_r²SCAN": {"start's_distance_from_the_void_Å": 2.0, "at_the_start": {"neighbours": {"B": {"count": 3, "shortest_Å": 2.11, "mean_Å": 2.22}, "Ru": {"count": 10, "shortest_Å": 2.59, "mean_Å": 2.82}}, "charge_e": -0.4, "volume_Å³": 16.1, "moment_μB": 0.0, "atoms_near": "B 1.14 1.77 0.03; B -0.42 1.73 1.34; B -0.47 -2.26 0.04; Ru 2.06 0.25 1.55; Ru -0.01 -1.68 -2.04; Ru -2.34 -1.28 -0.47; Ru -1.87 1.98 -0.39; Ru -0.31 0.17 2.77; Ru 2.49 0.56 -1.14; Ru 0.80 -2.05 1.79; Ru -2.45 0.67 1.55; Ru 0.10 2.14 -2.09; Ru -2.00 0.42 -2.37; Ru -1.81 -2.07 1.94; Ru 0.14 3.56 0.38"}, "host_atoms_displaced_over_1_Å_at_the_start": {"B": 2, "Ru": 1}, "rise_in_the_cell's_pressure_on_insertion_GPa": 3.46, "estimated_change_at_a_relaxed_volume_eV": {"solution_energy": -0.17, "barrier": -0.08}, "at_the_top": {"neighbours": {"B": {"count": 1, "shortest_Å": 2.1, "mean_Å": 2.1}, "Ru": {"count": 9, "shortest_Å": 2.46, "mean_Å": 2.75}}, "charge_e": -0.34, "volume_Å³": 16.7, "moment_μB": 0.0}, "moving_most_across_the_top": "the guest", "at_the_end": {"neighbours": {"B": {"count": 1, "shortest_Å": 2.16, "mean_Å": 2.16}, "Ru": {"count": 9, "shortest_Å": 2.45, "mean_Å": 2.62}}, "charge_e": -0.38, "volume_Å³": 15.5, "moment_μB": 0.0}, "jump_Å": 2.1, "neighbours_left_behind": 6, "other_atoms_that_moved_over_1_Å": ["B 2.2", "B 2.2", "Ru 1.1", "Ru 1.0"], "band": [[0.0, 0.0], [0.0, 0.02], [0.1, 0.55], [0.1, 1.15], [0.5, 1.2], [1.5, 2.2], [2.1, 1.64]], "other_bands'_tops_eV": ["2.60 (unfinished)", "2.92 (unfinished)", "3.44 (unfinished)", "3.54 (unfinished)"], "moved_with_spin": false, "rise_in_the_cell's_pressure_from_start_to_top_GPa": 0.75}}], "run_times": ["a search for paths on the learned potential PET-MAD-S 1.6 (109 atoms): 12,299 s on 16 vCPUs (AMD EPYC).", "r²SCAN relaxations and elastic bands in our DFT code, for a guest in a void, 15 runs (109 atoms): 29 to 249 s each on one H200.", "searches for saddles and their ends with a learned potential, and not DFT, 6 runs (109 atoms): 140 to 209 s each on one shared H100.", "a search for paths on the learned potential PET-MAD-S 1.6, 3 runs (109 atoms): 3,184 to 3,725 s each on 4 vCPUs (AMD EPYC).", "searches for lower electronic states, and single points in r²SCAN, PBEsol and RPBE, in our DFT code, 6 runs (109 atoms): 85 to 110 s each on one H200.", "r²SCAN relaxation of an element's crystal in our DFT code (1 atoms): 9 s on 8 vCPUs (AMD EPYC).", "PBEsol relaxation of an element's crystal in our DFT code (1 atoms): 7 s on 8 vCPUs (AMD EPYC).", "RPBE relaxation of an element's crystal in our DFT code (1 atoms): 7 s on 8 vCPUs (AMD EPYC).", "searches for lower electronic states, and single points in r²SCAN, PBEsol and RPBE, in our DFT code, 3 runs (108 atoms): 1,047 to 1,142 s each on 16 vCPUs (AMD EPYC)."]}